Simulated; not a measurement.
{"formula": "Cu2SiS3", "space_group": "Cc", "property": "point defect", "of": {"defect": "Si on S's site", "site": ["S", "4a", 0.387, 0.0758, 0.1442]}, "method": {"name": "HSE06 supercell at one k-point, with the atoms held where r²SCAN left them after a search in PBEsol, and corrected for its size", "program": "VASP 6.6.1, with our DFT code for the band gap and the permittivities, and pydefect 0.10.1 for the correction", "known_error": "This sort of defect wasn't checked systematically, but donors' levels deeper than 0.1 eV were 0.3 eV from measured ones on average, and anion vacancies' 0.5 eV."}, "notes": ["Only the nearest neighbours are listed, so longer bonds may be left out.", "The remaining notes are on the crystal's structure and ground state.", "r²SCAN puts Cu's and Ag's filled d levels too high, so such a compound's gap is typically 0.6 to 1.1 eV too narrow, and can close."], "caution": "Some of these results are doubtful; see the notes after them.", "values": {"host_band_gap_eV": 2.46, "stable_charges": [0, -1, -2], "further_charges_may_be_stable": true, "transition_levels": [{"charges": "0/-1", "above_valence_band_eV": 0.67, "below_conduction_band_eV": 1.79}, {"charges": "-1/-2", "above_valence_band_eV": 1.63, "below_conduction_band_eV": 0.82}]}, "structure": {"cell": {"a": 6.308, "b": 11.103, "c": 6.288, "beta": 108.32}, "sites": [["Cu", "4a", 0, 0.0875, 0], ["Cu", "4a", 0, 0.2549, 0.4969], ["Si", "4a", 0.0215, 0.4152, 0.0197], ["S", "4a", 0.3716, 0.4158, 0.1168], ["S", "4a", 0.3821, 0.2387, 0.6171], ["S", "4a", 0.387, 0.0758, 0.1442]], "relaxed_in": "r²SCAN", "starting_structure": "a calculated one from the Materials Project"}, "ground_state": {"method": "r²SCAN", "program": "our DFT code", "energy_above_hull_meV_per_atom": 6, "magnetic_order": "none"}, "notes_on_the_results": {"notes": ["Charges from 0 to −2 were calculated, in a supercell of 48 atoms whose images lie 9.6 Å apart. There, at one mean-value k-point, away from Γ, VASP relaxed eight defect structures with PBEsol, and then, with r²SCAN, the best at each charge that the defect held. A relaxation stops, often at its first step in the second functional, once it is predicted to gain under 4 meV more in the first or 8 meV in the second, and that gain is counted. One that runs out of steps may have up to 50 meV left. The size correction (after Kumagai and Oba) uses a static permittivity of 9.0 to 10.7 by axis. Of three sites it is on the one that is lowest at a charge of −2, by 1.47 and 1.51 eV in PBEsol. Its other charges were started only there, and on another site its levels may differ.", "VASP then ran HSE06 on three of the defect's structures and on the perfect cell, with the atoms held. Those are the states that were stable in r²SCAN or might become so, and the hybrid hasn't tested any other charge. The valence-band top is the perfect cell's highest level, moved by r²SCAN's step from its k-point to the true top, and the gap of 2.5 eV is HSE06's by our DFT code.", "As the Fermi level rises through the gap, the defect's charge goes from 0 to −1, then −2. (0/−1) lies 0.67 eV above the valence-band top and 1.79 eV below the conduction-band bottom. (−1/−2) lies 1.63 eV above the valence-band top and 0.82 eV below the conduction-band bottom. No positive state was found to be stable in the gap.", "Counting from the valence-band top, the study from r²SCAN's energies, in the same gap, has (0/−1) not settled; (−1/−2) at 1.73 eV. Not all of that study's levels are settled.", "At a charge of −2, it has 2 Cu at 2.24 Å and 2 Si at 2.24 Å, where S had 2 Si at 2.22 to 2.25 Å and 2 Cu at 2.32 Å. At a charge of −1, with one unpaired electron and 69% of the atoms' spin on one Si and two Cu, it has 2 Cu at 2.28 Å and 2 Si at 2.29 Å, where S had 2 Si at 2.22 to 2.25 Å and 2 Cu at 2.32 Å. At a charge of 0, it has 2 Cu at 2.28 to 2.32 Å and 2 Si at 2.30 to 2.33 Å, where S had 2 Si at 2.22 to 2.25 Å and 2 Cu at 2.32 Å.", "No run was made at a positive charge, since the search stops where PBEsol shows no level of the defect's own for more holes, so such a state isn't ruled out.", "HSE06 often makes so wide a gap too narrow, by a few tenths of an eV or, in the widest, by over 2 eV, so levels may lie further from one edge or both than is given, and one just inside the true gap may be missed."]}, "run_times": {"this_property": ["Our DFT code, r²SCAN single point (12 atoms, 45 k-points): 6 s on 4 vCPUs (AMD EPYC 9R45).", "Our DFT code, HSE06 single point with band energies (12 atoms, 45 k-points, bands at 4 k-points): 86 s on 16 vCPUs (AMD EPYC).", "Our DFT code, r²SCAN single point with band energies (12 atoms, 108 k-points, bands at 4 k-points): 20 s on 4 vCPUs (AMD EPYC).", "Our DFT code, r²SCAN DFPT Γ-point phonons, permittivity and Born charges with their ground state (12 atoms, 80 k-points, further k-points of its own for the field's response): 86 s on 16 vCPUs (AMD EPYC).", "pydefect, finite-size charge corrections, 9 runs: 2 to 4 s each on 4 vCPUs (AMD EPYC), summing to 23 s.", "Its runs, timed or not, include those on the perfect crystal, and the semilocal search for the defect's structures."]}}